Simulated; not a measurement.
{"formula": "LiCdCoF6", "space_group": "C2/c", "property": "refractive index and optical absorption", "method": {"name": "r²SCAN+U by independent particles, moved to HSE06's gap, without excitons, local fields, phonons or spin–orbit coupling", "program": "dft", "known_error": "We have no test on magnets, and in our tests on 54 other crystals with direct gaps over 1.2 eV, it missed the refractive index measured below the gap by 3% on average."}, "notes": ["In a magnet one shift for all transitions is crude, and those within an ion's own shell, which colour many such crystals, are missing.", "The onsets share the error of HSE06's gap. In our tests on 44 magnetic insulators of 3d metals, HSE06 missed the measured gap, mostly an edge of absorption, by 0.7 eV on average, and was usually too wide.", "Coordinates of k are in the reciprocal axes of the conventional cell.", "The remaining notes are on the crystal's structure and ground state.", "In our tests on five chlorides and bromides, the gap in r²SCAN with a U was up to 1.5 eV too narrow. We have tested no fluoride, whose gap may be several eV too narrow.", "r²SCAN+U can choose the wrong magnetic order, or give one to a crystal that really has none.", "With a U, an order of the d orbitals can distort a crystal far more than it really does."], "values": {"refractive_index_at_long_wavelengths": 1.57, "electronic_permittivity": 2.47, "refractive_index_at_589_nm": 1.59, "refractive_index_at_589_nm_by_polarisation": {"at 45° from a": 1.57, "at 45° from c": 1.6, "along b": 1.61}, "birefringence_at_long_wavelengths": 0.031, "birefringence_at_589_nm": 0.036, "abbe_number": 32, "onset_of_direct_absorption_at_1_per_μm_eV": 3.94, "onset_above_band_gap_eV": 0.08, "onset_of_direct_absorption_at_10_per_μm_eV": 4.99, "direct_absorption_at_589_nm_per_μm": 0, "efficiency_of_an_ideal_solar_cell_0.5_μm_thick_by_direct_absorption_percent": 0.0}, "structure": {"cell": {"a": 5.112, "b": 8.707, "c": 9.604, "beta": 90.04}, "sites": [["Li", "4e", 0, 0.3305, 0.25], ["Cd", "4a", 0, 0, 0], ["Co", "4e", 0, 0.6662, 0.25], ["F", "8f", 0.1451, 0.4938, 0.8618], ["F", "8f", 0.1698, 0.1846, 0.8625], ["F", "8f", 0.1853, 0.1737, 0.3622]], "relaxed_in": "r²SCAN+U (U = 2.3 eV on Co)", "starting_structure": "a calculated one from the Materials Project"}, "ground_state": {"method": "r²SCAN+U", "program": "dft", "energy_above_hull_meV_per_atom": 9, "magnetic_order": "antiferromagnetic"}, "notes_on_the_results": {"notes": ["Every transition is moved up by 1.60 eV, which makes the least direct gap 3.94 eV, as in HSE06. The band gap in HSE06 is 3.86 eV, and without phonons nothing is absorbed between the two.", "The transition across r²SCAN+U's least direct gap, at the zone-boundary point k = (0, 0, 0.5), is weak: its Kane energy 2|p|²/m is 0.01 eV, as a mean over polarisations. No transition at that point up to 3.0 eV higher has a mean Kane energy of 1 eV.", "Some polarisation reaches 1 per μm at 3.94 eV, and at 4.14 eV all of them do, a spread of 0.20 eV. The first polarisation lies at 16° from a and the last at 17° from a, 33° apart. In between, the strongest absorption falls back to 1.8 per μm, at 4.08 eV.", "Up to 11 eV, the mean ε₂, smoothed by 0.1 eV, has 5 peaks, of which the lowest in energy and the most prominent are 0.28 at 4.3 eV, 1.5 at 5.2 eV, 1.5 at 7.8 eV and 1.4 at 9.0 eV.", "The remaining notes are on the crystal's structure and ground state.", "The crystal's relaxation began in space group P-31c with 18 atoms in the primitive cell, and didn't keep that symmetry."]}, "run_times": {"this_property": ["HSE06 single point with band energies (18 atoms, 32 k-points, bands at 3 k-points, spin-polarised): 61 s on 16 vCPUs (AMD EPYC).", "r²SCAN+U single point with independent-particle optics (18 atoms, 180 k-points, 141 bands, k·p interpolation between the k-points, spin-polarised): 86 s on 16 vCPUs (AMD EPYC).", "r²SCAN+U single point with independent-particle optics (18 atoms, 180 k-points, 1 k-point for the optics, 35 empty bands, spin-polarised): 61 s on 16 vCPUs (AMD EPYC).", "Together these used 55 vCPU-minutes."]}}